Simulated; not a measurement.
{"subject": "A step of wet etching: the Ge–O bond of GeF₃–OSi(OH)₃, attacked in water by HCl, with 3 further water molecules", "context": "The cluster is a free molecule that stands for one site of a silicate of Ge, with no lattice to hold it. The etchant is met in hydrochloric acid and the SC-2 clean. Clusters and etchants are crossed systematically, so this needn't be a workable etch, and one step's rate isn't a film's etch rate.", "cluster_smiles": "O[Si](O)(O)[O:2][Ge:1]([F])([F])[F]", "etchant_smiles": "[ClH:3]", "numbered_atoms": "1 is the centre, 2 leaves it, and 3 or an atom like it attacks. Protons on N, O, S and halogens are free to move, so the names are of the starting forms.", "total_charge": 0, "method": {"search": "A learned potential (OrbMol-v2), with a correction for the solvent that we fitted to DFT, searched at random for the complexes, intermediates and saddles, with protons passing directly or by way of the other molecules. It kept only paths on which the named etchant breaks the named bond, though a water may bind the centre too, and which leave the cluster's other bonds whole. So an attack by another of the molecules, on another bond or on a capping group may be faster. Most of that search ran on a quicker network that we taught to copy the potential, which then refined the lowest. All structures are closed shells, so no path by way of radicals, or of the solid's own electrons and holes, was searched.", "structures_and_vibrations": "B3LYP-D4 in PySCF, in a C-PCM continuum of water with SMD's radii (but at least 2 Å for metals), then converged the lowest candidates, followed each saddle downhill to both its ends by relaxations in short steps, and gave the vibrations, by differences of its forces. Its basis is def2-SVP on H to F, and def2-TZVP on heavier atoms without the main groups' f functions, with diffuse functions on N, chalcogens and halogens. Every structure, vibration and energy here is from DFT or beyond. ", "energies": "Final energies are single points by PySCF, in the def2-TZVPD basis with density fitting, in SMD's continuum of water at 25 °C, with SMD18's radii for Br and I and at least 2 Å for each metal. Elements past Kr have def2's scalar-relativistic core potentials, and there is no other relativity, no spin–orbit coupling and no counterpoise correction. The second continuum is C-PCM, with 1.2 times the van der Waals radii (1.32 Å for H, and at least 2.4 Å for metals) and no surface tensions. The values in a vacuum are on the same structures. There most ions with two or more negative charges don't bind their last electrons, which only the basis holds in. CCSD(T) is a composite estimate of its basis limit in a vacuum, with ωB97M-V's solvation energy added: Hartree–Fock in quadruple zeta, MP2's correlation extrapolated from triple and quadruple zeta (both by PySCF), and Psi4's DLPNO-CCSD(T) less its local MP2 in triple zeta, with its normal cut-offs, but for a tight one on pairs and looser ones on triples. The bases are jun-cc-pV(n+d)Z for H, B to F and Al to Cl, cc-pwCVnZ for the d block, and aug-cc-pwCVnZ less its highest diffuse shell for the heavier p block, with core potentials from Cu on. The d block's outer cores and the heavier p block's d shells are correlated, and other cores are frozen. On 14 small reactions of ours, the local approximation was 0.014 eV (0.6% of their mean size) from canonical CCSD(T) on average, and at most 0.04 eV (3%), and bound every complex a little too weakly.", "charges_and_bond_orders": "Charges, Wiberg's bond orders (both in intrinsic atomic orbitals) and frontier levels are ωB97M-V's in SMD. Atoms are numbered by their lines in that point's own structure, and angles are in degrees.", "free_energies": "A free energy adds to each method's energy the zero-point and thermal terms of a rigid rotor and harmonic oscillator, with Grimme's free-rotor entropy for soft modes, at 1 mol/L. Each state is the lowest arrangement that was found for it, with no symmetry number or entropy of conformers, so values are for one bond. Changes of conformer and of hydrogen bonds, the moves of protons away from an intermediate's centre or within the reactants' and products' complexes, and a metal's uptake of water are all taken to be fast.", "barriers_and_rates": "The barrier is the largest rise in free energy along the path, from the separate reactants, their complex, or any intermediate that is reached before that rise's top. B3LYP-D4, with estimated thermal terms, judges which minima off the path are so reached. But where such a minimum seemed deep enough to raise the barrier, and its way in lay within about 30 kJ/mol of that top, ωB97M-V at 25 °C settles it for all methods. Every method's barrier is along the path that is lowest by ωB97M-V, which needn't be its own lowest. Rates are Eyring's, with no tunnelling or recrossing. The continuum is that of pure water at 25 °C at every temperature, which is a rough stand-in for a hot or concentrated bath, and its own entropy is counted in the energy. Bringing molecules together costs a gas's entropy here, so a barrier from the separate reactants probably grows too fast with temperature, by roughly 15 kJ/mol in 100 K, and these rates give no reliable activation energy."}, "known_errors": "These calculations missed their check against measurements, in every method. On 31 measured rates of molecules in water, ωB97M-V's barriers are 13 kJ/mol (17%) off on average, which is over a hundredfold in rate. It orders 49 of 53 clearly different pairs of molecules' rates rightly, but its differences are about as far off as the measured ones are large. Against 19 etch rates of Si, Ge and their compounds, each taken as one site's barrier, it's 27 kJ/mol (30%) off, and orders only 16 of 21 clear pairs rightly, so it doesn't predict selectivities. Its 22 activation energies are 30 kJ/mol (51%) too low on average. No molecule tested an oxidation, fluoride's attack on Si, or any bond of Si or Ge but Si–O, and nothing tested HfO₂, ZrO₂, a low-k film or any III–V compound but AlN. In our own tests, three new searches in place of the one, with an earlier and less thorough way of following them up, moved 102 barriers by 4 kJ/mol (6%) on average, 13 of them by over 10, and by at most 26. Converging and vibrating the structures again in a triple-zeta basis on every atom moved 21 smaller cases' barriers by 1.2 kJ/mol (1.4%) on average, and by at most 4. The forces leave out the grid's response. Adding it, on a finer grid, moved 34 structures' free energies by 0.3 kJ/mol on average (0.4% of a typical barrier), and by at most 3.", "separate_reactants": {"about": "The zero of every level is the cluster alone at 1 mol/L, and the etchant together with its waters at 1 mol/L, each in the continuum. That leaves out the coming together of Cl⁻ and H₃O⁺ from a dilute bath, whose free energy is +22 kJ/mol by ωB97M-V at 1 mol/L, from three waters round each.", "cluster": {"centre": "Ge6", "centre's_charge": 2.02, "centre's_neighbours": [{"atoms": "Ge6–O5", "group": "O(Si), which leaves", "length_ang": 1.718, "bond_order": 0.82, "charge": -0.96, "hydrogen_bonds_accepted": 0}, {"atoms": "Ge6–F7", "group": "F", "length_ang": 1.729, "bond_order": 0.68, "charge": -0.54, "hydrogen_bonds_accepted": 0, "angle_from_the_leaving_atom": 113}, {"atoms": "Ge6–F8", "group": "F", "length_ang": 1.729, "bond_order": 0.68, "charge": -0.54, "hydrogen_bonds_accepted": 0, "angle_from_the_leaving_atom": 113}, {"atoms": "Ge6–F9", "group": "F", "length_ang": 1.726, "bond_order": 0.69, "charge": -0.54, "hydrogen_bonds_accepted": 0, "angle_from_the_leaving_atom": 110}], "highest_filled_eV": -11.735, "lowest_empty_eV": 0.111}, "etchant_with_its_waters": {"molecules": "Cl⁻ + H₃O⁺ + 2 H₂O", "highest_filled_eV": -9.665}}, "mechanism": "associative: the centre takes a new group, and the bond breaks afterwards", "lowest_path_found": [{"point": "the reactants' complex", "molecules": "GeSiH₃O₄F₃ + Cl⁻ + H₃O⁺ + 2 H₂O", "free_energy_at_25_C_kJ_per_mol": {"ωB97M-V": 15.4, "PBE0-D3(BJ)": 10.2, "r²SCAN-D4": 11.1, "LC-ωPBE-D3(BJ)": 16.2, "ωB97M-V in C-PCM": 32.6}, "energy_without_thermal_terms_by_ωB97M-V_kJ_per_mol": -46.8, "centre": "Ge6", "centre's_charge": 2.02, "centre's_neighbours": [{"atoms": "Ge6–O5", "group": "O(Si), which leaves", "length_ang": 1.711, "bond_order": 0.85, "charge": -0.95, "hydrogen_bonds_accepted": 0}, {"atoms": "Ge6–F7", "group": "F", "length_ang": 1.741, "bond_order": 0.65, "charge": -0.53, "hydrogen_bonds_accepted": 1, "angle_from_the_leaving_atom": 113}, {"atoms": "Ge6–F8", "group": "F", "length_ang": 1.727, "bond_order": 0.69, "charge": -0.53, "hydrogen_bonds_accepted": 0, "angle_from_the_leaving_atom": 114}, {"atoms": "Ge6–F9", "group": "F", "length_ang": 1.725, "bond_order": 0.69, "charge": -0.53, "hydrogen_bonds_accepted": 0, "angle_from_the_leaving_atom": 110}]}, {"point": "held point 1", "what": "No lower saddle was found for this part, in which Ge6–Cl10 forms. In its place this is the structure relaxed with Ge6–Cl10 held apart, from which DFT falls to the bonded side when it's let go.", "force_left_on_that_bond_eV_per_ang": 0.07, "free_energy_at_25_C_kJ_per_mol": {"ωB97M-V": 19.1, "PBE0-D3(BJ)": 16.8, "r²SCAN-D4": 16.0, "LC-ωPBE-D3(BJ)": 20.9, "ωB97M-V in C-PCM": 23.2}, "energy_without_thermal_terms_by_ωB97M-V_kJ_per_mol": -46.5, "centre": "Ge6", "centre's_charge": 2.0, "centre's_neighbours": [{"atoms": "Ge6–O5", "group": "O(Si), which leaves", "length_ang": 1.717, "bond_order": 0.83, "charge": -0.96, "hydrogen_bonds_accepted": 0}, {"atoms": "Ge6–F7", "group": "F", "length_ang": 1.728, "bond_order": 0.68, "charge": -0.54, "hydrogen_bonds_accepted": 0, "angle_from_the_leaving_atom": 114}, {"atoms": "Ge6–F8", "group": "F", "length_ang": 1.731, "bond_order": 0.68, "charge": -0.54, "hydrogen_bonds_accepted": 0, "angle_from_the_leaving_atom": 111}, {"atoms": "Ge6–F9", "group": "F", "length_ang": 1.725, "bond_order": 0.69, "charge": -0.53, "hydrogen_bonds_accepted": 0, "angle_from_the_leaving_atom": 112}, {"atoms": "Ge6–Cl10", "group": "Cl", "length_ang": 3.818, "bond_order": 0.03, "charge": -0.76, "hydrogen_bonds_accepted": 2, "angle_from_the_leaving_atom": 74}]}, {"point": "intermediate 1", "what": "an adduct", "molecules": "GeSiH₃O₄ClF₃⁻ + H₃O⁺ + 2 H₂O", "free_energy_at_25_C_kJ_per_mol": {"ωB97M-V": -36.2, "PBE0-D3(BJ)": -32.1, "r²SCAN-D4": -38.1, "LC-ωPBE-D3(BJ)": -32.6, "ωB97M-V in C-PCM": -26.3}, "energy_without_thermal_terms_by_ωB97M-V_kJ_per_mol": -106.0, "centre": "Ge6", "centre's_charge": 1.71, "centre's_neighbours": [{"atoms": "Ge6–O5", "group": "O(Si), which leaves", "length_ang": 1.774, "bond_order": 0.7, "charge": -0.98, "hydrogen_bonds_accepted": 0}, {"atoms": "Ge6–F7", "group": "F", "length_ang": 1.781, "bond_order": 0.59, "charge": -0.57, "hydrogen_bonds_accepted": 0, "angle_from_the_leaving_atom": 121}, {"atoms": "Ge6–F8", "group": "F", "length_ang": 1.822, "bond_order": 0.53, "charge": -0.61, "hydrogen_bonds_accepted": 0, "angle_from_the_leaving_atom": 93}, {"atoms": "Ge6–F9", "group": "F", "length_ang": 1.864, "bond_order": 0.47, "charge": -0.59, "hydrogen_bonds_accepted": 1, "angle_from_the_leaving_atom": 88}, {"atoms": "Ge6–Cl10", "group": "Cl", "length_ang": 2.175, "bond_order": 0.85, "charge": -0.34, "hydrogen_bonds_accepted": 0, "angle_from_the_leaving_atom": 120}]}, {"point": "saddle 1", "what": "Between the two ends of its descents, Ge6–O13 forms.", "unstable_mode_per_cm": "69i", "that_mode_mostly_changes": ["Ge6–O13"], "free_energy_at_25_C_kJ_per_mol": {"ωB97M-V": -19.4, "PBE0-D3(BJ)": -9.1, "r²SCAN-D4": -19.9, "LC-ωPBE-D3(BJ)": -12.9, "ωB97M-V in C-PCM": -17.9}, "energy_without_thermal_terms_by_ωB97M-V_kJ_per_mol": -89.9, "centre": "Ge6", "centre's_charge": 1.69, "centre's_neighbours": [{"atoms": "Ge6–O5", "group": "O(Si), which leaves", "length_ang": 1.802, "bond_order": 0.66, "charge": -0.98, "hydrogen_bonds_accepted": 0}, {"atoms": "Ge6–F7", "group": "F", "length_ang": 1.846, "bond_order": 0.49, "charge": -0.58, "hydrogen_bonds_accepted": 1, "angle_from_the_leaving_atom": 88}, {"atoms": "Ge6–F8", "group": "F", "length_ang": 1.816, "bond_order": 0.53, "charge": -0.61, "hydrogen_bonds_accepted": 0, "angle_from_the_leaving_atom": 91}, {"atoms": "Ge6–F9", "group": "F", "length_ang": 1.79, "bond_order": 0.58, "charge": -0.59, "hydrogen_bonds_accepted": 0, "angle_from_the_leaving_atom": 151}, {"atoms": "Ge6–Cl10", "group": "Cl", "length_ang": 2.187, "bond_order": 0.81, "charge": -0.38, "hydrogen_bonds_accepted": 0, "angle_from_the_leaving_atom": 106}, {"atoms": "Ge6–O13", "group": "OH₂", "length_ang": 2.73, "bond_order": 0.1, "charge": -0.7, "hydrogen_bonds_accepted": 1, "angle_from_the_leaving_atom": 75}]}, {"point": "intermediate 2", "what": "an adduct", "molecules": "GeSiH₅O₅ClF₃⁻ + H₃O⁺ + H₂O", "free_energy_at_25_C_kJ_per_mol": {"ωB97M-V": -33.8, "PBE0-D3(BJ)": -24.1, "r²SCAN-D4": -36.7, "LC-ωPBE-D3(BJ)": -27.1, "ωB97M-V in C-PCM": -31.0}, "energy_without_thermal_terms_by_ωB97M-V_kJ_per_mol": -107.4, "centre": "Ge6", "centre's_charge": 1.68, "centre's_neighbours": [{"atoms": "Ge6–O5", "group": "O(Si), which leaves", "length_ang": 1.834, "bond_order": 0.6, "charge": -1.0, "hydrogen_bonds_accepted": 0}, {"atoms": "Ge6–F7", "group": "F", "length_ang": 1.863, "bond_order": 0.46, "charge": -0.58, "hydrogen_bonds_accepted": 1, "angle_from_the_leaving_atom": 89}, {"atoms": "Ge6–F8", "group": "F", "length_ang": 1.826, "bond_order": 0.51, "charge": -0.58, "hydrogen_bonds_accepted": 1, "angle_from_the_leaving_atom": 92}, {"atoms": "Ge6–F9", "group": "F", "length_ang": 1.812, "bond_order": 0.54, "charge": -0.61, "hydrogen_bonds_accepted": 0, "angle_from_the_leaving_atom": 175}, {"atoms": "Ge6–Cl10", "group": "Cl", "length_ang": 2.27, "bond_order": 0.7, "charge": -0.46, "hydrogen_bonds_accepted": 0, "angle_from_the_leaving_atom": 93}, {"atoms": "Ge6–O13", "group": "OH₂", "length_ang": 2.054, "bond_order": 0.37, "charge": -0.67, "hydrogen_bonds_accepted": 0, "angle_from_the_leaving_atom": 91}]}, {"point": "saddle 2", "what": "Between the two ends of its descents, H17 moves from O11 to O5.", "unstable_mode_per_cm": "397i", "that_mode_mostly_changes": ["O11–H17", "O5–H17"], "free_energy_at_25_C_kJ_per_mol": {"ωB97M-V": -37.9, "PBE0-D3(BJ)": -26.7, "r²SCAN-D4": -42.5, "LC-ωPBE-D3(BJ)": -31.1, "ωB97M-V in C-PCM": -32.1}, "energy_without_thermal_terms_by_ωB97M-V_kJ_per_mol": -101.7, "note": "By ωB97M-V, with the thermal terms, it lies under a neighbouring minimum, and so is no barrier from that side.", "centre": "Ge6", "centre's_charge": 1.69, "centre's_neighbours": [{"atoms": "Ge6–O5", "group": "OH(Si), which leaves", "length_ang": 1.958, "bond_order": 0.44, "charge": -0.88, "hydrogen_bonds_accepted": 0}, {"atoms": "Ge6–F7", "group": "F", "length_ang": 1.808, "bond_order": 0.54, "charge": -0.61, "hydrogen_bonds_accepted": 0, "angle_from_the_leaving_atom": 87}, {"atoms": "Ge6–F8", "group": "F", "length_ang": 1.804, "bond_order": 0.55, "charge": -0.61, "hydrogen_bonds_accepted": 0, "angle_from_the_leaving_atom": 172}, {"atoms": "Ge6–F9", "group": "F", "length_ang": 1.83, "bond_order": 0.51, "charge": -0.6, "hydrogen_bonds_accepted": 1, "angle_from_the_leaving_atom": 89}, {"atoms": "Ge6–Cl10", "group": "Cl", "length_ang": 2.242, "bond_order": 0.74, "charge": -0.43, "hydrogen_bonds_accepted": 0, "angle_from_the_leaving_atom": 93}, {"atoms": "Ge6–O13", "group": "OH₂", "length_ang": 2.01, "bond_order": 0.41, "charge": -0.67, "hydrogen_bonds_accepted": 0, "angle_from_the_leaving_atom": 87}], "other_changing_bonds": [{"atoms": "O5–H17", "length_ang": 1.168, "bond_order": 0.45}, {"atoms": "O11–H17", "length_ang": 1.257, "bond_order": 0.37}]}, {"point": "intermediate 3", "what": "an adduct", "molecules": "GeSiH₆O₅ClF₃ + 2 H₂O", "free_energy_at_25_C_kJ_per_mol": {"ωB97M-V": -41.2, "PBE0-D3(BJ)": -29.6, "r²SCAN-D4": -42.9, "LC-ωPBE-D3(BJ)": -35.4, "ωB97M-V in C-PCM": -40.7}, "energy_without_thermal_terms_by_ωB97M-V_kJ_per_mol": -103.7, "centre": "Ge6", "centre's_charge": 1.69, "centre's_neighbours": [{"atoms": "Ge6–O5", "group": "OH(Si), which leaves", "length_ang": 2.023, "bond_order": 0.38, "charge": -0.84, "hydrogen_bonds_accepted": 0}, {"atoms": "Ge6–F7", "group": "F", "length_ang": 1.81, "bond_order": 0.53, "charge": -0.6, "hydrogen_bonds_accepted": 0, "angle_from_the_leaving_atom": 86}, {"atoms": "Ge6–F8", "group": "F", "length_ang": 1.798, "bond_order": 0.56, "charge": -0.61, "hydrogen_bonds_accepted": 0, "angle_from_the_leaving_atom": 175}, {"atoms": "Ge6–F9", "group": "F", "length_ang": 1.818, "bond_order": 0.52, "charge": -0.59, "hydrogen_bonds_accepted": 1, "angle_from_the_leaving_atom": 86}, {"atoms": "Ge6–Cl10", "group": "Cl", "length_ang": 2.238, "bond_order": 0.74, "charge": -0.42, "hydrogen_bonds_accepted": 0, "angle_from_the_leaving_atom": 91}, {"atoms": "Ge6–O13", "group": "OH₂", "length_ang": 1.967, "bond_order": 0.44, "charge": -0.68, "hydrogen_bonds_accepted": 0, "angle_from_the_leaving_atom": 87}], "imaginary_modes_counted_as_real_per_cm": ["11i"]}, {"point": "saddle 3", "what": "Between the two ends of its descents, H23 moves from O13 to O12.", "unstable_mode_per_cm": "264i", "that_mode_mostly_changes": ["O12–H23", "O13–H23"], "free_energy_at_25_C_kJ_per_mol": {"ωB97M-V": -26.6, "PBE0-D3(BJ)": -16.2, "r²SCAN-D4": -29.9, "LC-ωPBE-D3(BJ)": -20.2, "ωB97M-V in C-PCM": -24.7}, "energy_without_thermal_terms_by_ωB97M-V_kJ_per_mol": -88.2, "note": "By ωB97M-V, with the thermal terms, it lies under a neighbouring minimum, and so is no barrier from that side.", "centre": "Ge6", "centre's_charge": 1.69, "centre's_neighbours": [{"atoms": "Ge6–O5", "group": "OH(Si), which leaves", "length_ang": 2.135, "bond_order": 0.3, "charge": -0.81, "hydrogen_bonds_accepted": 0}, {"atoms": "Ge6–F7", "group": "F", "length_ang": 1.798, "bond_order": 0.56, "charge": -0.6, "hydrogen_bonds_accepted": 0, "angle_from_the_leaving_atom": 84}, {"atoms": "Ge6–F8", "group": "F", "length_ang": 1.804, "bond_order": 0.55, "charge": -0.61, "hydrogen_bonds_accepted": 0, "angle_from_the_leaving_atom": 83}, {"atoms": "Ge6–F9", "group": "F", "length_ang": 1.83, "bond_order": 0.5, "charge": -0.58, "hydrogen_bonds_accepted": 2, "angle_from_the_leaving_atom": 84}, {"atoms": "Ge6–Cl10", "group": "Cl", "length_ang": 2.22, "bond_order": 0.77, "charge": -0.41, "hydrogen_bonds_accepted": 0, "angle_from_the_leaving_atom": 180}, {"atoms": "Ge6–O13", "group": "OH₂", "length_ang": 1.909, "bond_order": 0.51, "charge": -0.72, "hydrogen_bonds_accepted": 0, "angle_from_the_leaving_atom": 85}], "other_changing_bonds": [{"atoms": "O12–H23", "length_ang": 1.279, "bond_order": 0.36}, {"atoms": "O13–H23", "length_ang": 1.148, "bond_order": 0.48}]}, {"point": "intermediate 4", "what": "an adduct", "molecules": "GeSiH₅O₅ClF₃⁻ + H₃O⁺ + H₂O", "free_energy_at_25_C_kJ_per_mol": {"ωB97M-V": -21.2, "PBE0-D3(BJ)": -12.0, "r²SCAN-D4": -24.5, "LC-ωPBE-D3(BJ)": -13.9, "ωB97M-V in C-PCM": -15.2}, "energy_without_thermal_terms_by_ωB97M-V_kJ_per_mol": -88.8, "centre": "Ge6", "centre's_charge": 1.68, "centre's_neighbours": [{"atoms": "Ge6–O5", "group": "OH(Si), which leaves", "length_ang": 2.255, "bond_order": 0.24, "charge": -0.83, "hydrogen_bonds_accepted": 0}, {"atoms": "Ge6–F7", "group": "F", "length_ang": 1.825, "bond_order": 0.51, "charge": -0.59, "hydrogen_bonds_accepted": 1, "angle_from_the_leaving_atom": 81}, {"atoms": "Ge6–F8", "group": "F", "length_ang": 1.802, "bond_order": 0.56, "charge": -0.6, "hydrogen_bonds_accepted": 0, "angle_from_the_leaving_atom": 81}, {"atoms": "Ge6–F9", "group": "F", "length_ang": 1.839, "bond_order": 0.5, "charge": -0.59, "hydrogen_bonds_accepted": 1, "angle_from_the_leaving_atom": 84}, {"atoms": "Ge6–Cl10", "group": "Cl", "length_ang": 2.223, "bond_order": 0.76, "charge": -0.42, "hydrogen_bonds_accepted": 0, "angle_from_the_leaving_atom": 176}, {"atoms": "Ge6–O13", "group": "OH", "length_ang": 1.845, "bond_order": 0.62, "charge": -0.81, "hydrogen_bonds_accepted": 1, "angle_from_the_leaving_atom": 85}]}, {"point": "saddle 4", "what": "Between the two ends of its descents, Ge6–O5 breaks.", "unstable_mode_per_cm": "36i", "that_mode_mostly_changes": ["O5–Ge6"], "free_energy_at_25_C_kJ_per_mol": {"ωB97M-V": -12.5, "PBE0-D3(BJ)": -5.4, "r²SCAN-D4": -14.8, "LC-ωPBE-D3(BJ)": -7.2, "ωB97M-V in C-PCM": -7.7}, "energy_without_thermal_terms_by_ωB97M-V_kJ_per_mol": -81.6, "centre": "Ge6", "centre's_charge": 1.7, "centre's_neighbours": [{"atoms": "Ge6–O5", "group": "OH(Si), which leaves", "length_ang": 2.963, "bond_order": 0.05, "charge": -0.89, "hydrogen_bonds_accepted": 0}, {"atoms": "Ge6–F7", "group": "F", "length_ang": 1.782, "bond_order": 0.59, "charge": -0.58, "hydrogen_bonds_accepted": 0, "angle_from_the_leaving_atom": 71}, {"atoms": "Ge6–F8", "group": "F", "length_ang": 1.815, "bond_order": 0.54, "charge": -0.61, "hydrogen_bonds_accepted": 0, "angle_from_the_leaving_atom": 85}, {"atoms": "Ge6–F9", "group": "F", "length_ang": 1.851, "bond_order": 0.48, "charge": -0.57, "hydrogen_bonds_accepted": 2, "angle_from_the_leaving_atom": 80}, {"atoms": "Ge6–Cl10", "group": "Cl", "length_ang": 2.178, "bond_order": 0.83, "charge": -0.37, "hydrogen_bonds_accepted": 0, "angle_from_the_leaving_atom": 175}, {"atoms": "Ge6–O13", "group": "OH", "length_ang": 1.814, "bond_order": 0.68, "charge": -0.8, "hydrogen_bonds_accepted": 1, "angle_from_the_leaving_atom": 74}]}, {"point": "the products' complex", "molecules": "GeH₄O₂ClF₃ + SiH₄O₄ + H₂O", "free_energy_at_25_C_kJ_per_mol": {"ωB97M-V": -46.5, "PBE0-D3(BJ)": -32.6, "r²SCAN-D4": -45.8, "LC-ωPBE-D3(BJ)": -38.5, "ωB97M-V in C-PCM": -40.7}, "energy_without_thermal_terms_by_ωB97M-V_kJ_per_mol": -110.3, "centre": "Ge6", "centre's_charge": 1.69, "centre's_neighbours": [{"atoms": "Ge6–O5", "group": "OH(Si), which leaves", "length_ang": 3.92, "bond_order": 0, "charge": -0.87, "hydrogen_bonds_accepted": 1}, {"atoms": "Ge6–F7", "group": "F", "length_ang": 1.824, "bond_order": 0.51, "charge": -0.58, "hydrogen_bonds_accepted": 1}, {"atoms": "Ge6–F8", "group": "F", "length_ang": 1.805, "bond_order": 0.54, "charge": -0.61, "hydrogen_bonds_accepted": 0}, {"atoms": "Ge6–F9", "group": "F", "length_ang": 1.817, "bond_order": 0.53, "charge": -0.59, "hydrogen_bonds_accepted": 1}, {"atoms": "Ge6–Cl10", "group": "Cl", "length_ang": 2.223, "bond_order": 0.76, "charge": -0.41, "hydrogen_bonds_accepted": 0}, {"atoms": "Ge6–O12", "group": "OH₂", "length_ang": 1.968, "bond_order": 0.44, "charge": -0.68, "hydrogen_bonds_accepted": 0}, {"atoms": "Ge6–O13", "group": "OH₂", "length_ang": 2.008, "bond_order": 0.41, "charge": -0.67, "hydrogen_bonds_accepted": 0}], "imaginary_modes_counted_as_real_per_cm": ["8i"]}], "barrier": {"at_25_C_kJ_per_mol": {"ωB97M-V": 28.6, "PBE0-D3(BJ)": 26.7, "r²SCAN-D4": 28.1, "LC-ωPBE-D3(BJ)": 28.3, "ωB97M-V in C-PCM": 33.1}, "range_over_the_methods_kJ_per_mol": 6.4, "that_range_as_percent_of_ωB97M-V's_barrier": 22, "by_ωB97M-V_it_runs": "from intermediate 3 to saddle 4", "its_parts_by_ωB97M-V_kJ_per_mol": {"energy_in_a_vacuum": 13.8, "the_continuum": 8.2, "zero_point_energy": 2.7, "thermal_enthalpy": -3.1, "minus_T_times_entropy": 7.0}, "the_same_rise_by_the_structures'_B3LYP-D4_kJ_per_mol": 23.1}, "rates": [{"celsius": 25, "barrier_by_ωB97M-V_kJ_per_mol": 28.6, "log10_of_the_rate_per_second_with_1_mol_per_L_of_etchant_with_its_parts_together": {"ωB97M-V": 7.8, "PBE0-D3(BJ)": 8.1, "r²SCAN-D4": 7.9, "LC-ωPBE-D3(BJ)": 7.8, "ωB97M-V in C-PCM": 7.0}}, {"celsius": 80, "barrier_by_ωB97M-V_kJ_per_mol": 29.9, "log10_of_the_rate_per_second_with_1_mol_per_L_of_etchant_with_its_parts_together": {"ωB97M-V": 8.4, "PBE0-D3(BJ)": 8.8, "r²SCAN-D4": 8.5, "LC-ωPBE-D3(BJ)": 8.2, "ωB97M-V in C-PCM": 6.6}}], "another_path": {"mechanism": "associative: the centre takes a new group, and the bond breaks afterwards", "points": ["the reactants' complex", {"point": "held point 2", "what": "No lower saddle was found for this part, in which Ge6–O13 forms. In its place this is the structure relaxed with Ge6–O13 held apart, from which DFT falls to the bonded side when it's let go.", "force_left_on_that_bond_eV_per_ang": 0.03, "free_energy_at_25_C_kJ_per_mol": {"ωB97M-V": 20.4, "PBE0-D3(BJ)": 18.2, "r²SCAN-D4": 18.2, "LC-ωPBE-D3(BJ)": 20.8, "ωB97M-V in C-PCM": 22.2}, "energy_without_thermal_terms_by_ωB97M-V_kJ_per_mol": -38.6, "centre": "Ge6", "centre's_charge": 2.02, "centre's_neighbours": [{"atoms": "Ge6–O5", "group": "O(Si), which leaves", "length_ang": 1.709, "bond_order": 0.83, "charge": -0.96, "hydrogen_bonds_accepted": 0}, {"atoms": "Ge6–F7", "group": "F", "length_ang": 1.729, "bond_order": 0.68, "charge": -0.54, "hydrogen_bonds_accepted": 0, "angle_from_the_leaving_atom": 112}, {"atoms": "Ge6–F8", "group": "F", "length_ang": 1.731, "bond_order": 0.67, "charge": -0.53, "hydrogen_bonds_accepted": 1, "angle_from_the_leaving_atom": 110}, {"atoms": "Ge6–F9", "group": "F", "length_ang": 1.725, "bond_order": 0.69, "charge": -0.53, "hydrogen_bonds_accepted": 0, "angle_from_the_leaving_atom": 116}, {"atoms": "Ge6–O13", "group": "OH₂", "length_ang": 3.459, "bond_order": 0, "charge": -0.73, "hydrogen_bonds_accepted": 1, "angle_from_the_leaving_atom": 76}]}, {"point": "intermediate 5", "what": "an adduct", "molecules": "GeSiH₅O₅F₃ + Cl⁻ + H₃O⁺ + H₂O", "free_energy_at_25_C_kJ_per_mol": {"ωB97M-V": -16.5, "PBE0-D3(BJ)": -14.9, "r²SCAN-D4": -19.9, "LC-ωPBE-D3(BJ)": -13.8, "ωB97M-V in C-PCM": -9.9}, "energy_without_thermal_terms_by_ωB97M-V_kJ_per_mol": -89.0, "centre": "Ge6", "centre's_charge": 1.92, "centre's_neighbours": [{"atoms": "Ge6–O5", "group": "O(Si), which leaves", "length_ang": 1.758, "bond_order": 0.72, "charge": -0.98, "hydrogen_bonds_accepted": 0}, {"atoms": "Ge6–F7", "group": "F", "length_ang": 1.76, "bond_order": 0.63, "charge": -0.57, "hydrogen_bonds_accepted": 0, "angle_from_the_leaving_atom": 115}, {"atoms": "Ge6–F8", "group": "F", "length_ang": 1.792, "bond_order": 0.58, "charge": -0.6, "hydrogen_bonds_accepted": 0, "angle_from_the_leaving_atom": 97}, {"atoms": "Ge6–F9", "group": "F", "length_ang": 1.762, "bond_order": 0.62, "charge": -0.57, "hydrogen_bonds_accepted": 0, "angle_from_the_leaving_atom": 120}, {"atoms": "Ge6–O12", "group": "OH₂", "length_ang": 1.98, "bond_order": 0.43, "charge": -0.68, "hydrogen_bonds_accepted": 0, "angle_from_the_leaving_atom": 93}]}, {"point": "saddle 5", "what": "Between the two ends of its descents, Ge6–Cl10 forms.", "unstable_mode_per_cm": "47i", "that_mode_mostly_changes": ["Ge6–Cl10"], "free_energy_at_25_C_kJ_per_mol": {"ωB97M-V": 2.8, "PBE0-D3(BJ)": 7.0, "r²SCAN-D4": -1.5, "LC-ωPBE-D3(BJ)": 6.4, "ωB97M-V in C-PCM": 6.0}, "energy_without_thermal_terms_by_ωB97M-V_kJ_per_mol": -66.3, "centre": "Ge6", "centre's_charge": 1.9, "centre's_neighbours": [{"atoms": "Ge6–O5", "group": "O(Si), which leaves", "length_ang": 1.757, "bond_order": 0.72, "charge": -0.98, "hydrogen_bonds_accepted": 0}, {"atoms": "Ge6–F7", "group": "F", "length_ang": 1.755, "bond_order": 0.62, "charge": -0.58, "hydrogen_bonds_accepted": 0, "angle_from_the_leaving_atom": 109}, {"atoms": "Ge6–F8", "group": "F", "length_ang": 1.79, "bond_order": 0.58, "charge": -0.59, "hydrogen_bonds_accepted": 0, "angle_from_the_leaving_atom": 95}, {"atoms": "Ge6–F9", "group": "F", "length_ang": 1.767, "bond_order": 0.62, "charge": -0.57, "hydrogen_bonds_accepted": 0, "angle_from_the_leaving_atom": 143}, {"atoms": "Ge6–Cl10", "group": "Cl", "length_ang": 3.653, "bond_order": 0.04, "charge": -0.7, "hydrogen_bonds_accepted": 2, "angle_from_the_leaving_atom": 77}, {"atoms": "Ge6–O11", "group": "OH₂", "length_ang": 1.985, "bond_order": 0.43, "charge": -0.67, "hydrogen_bonds_accepted": 0, "angle_from_the_leaving_atom": 85}]}, "intermediate 2", "saddle 2", "intermediate 3", "saddle 3", "intermediate 4", "saddle 4", "the products' complex"], "barrier_at_25_C_kJ_per_mol": {"ωB97M-V": 30.6, "PBE0-D3(BJ)": 26.7, "r²SCAN-D4": 30.3, "LC-ωPBE-D3(BJ)": 28.3, "ωB97M-V in C-PCM": 33.1}}, "other_minima": [{"point": "intermediate 6", "what": "an adduct", "molecules": "GeSiH₇O₆F₃ + Cl⁻ + H₃O⁺", "free_energy_at_25_C_kJ_per_mol": {"ωB97M-V": -27.9, "PBE0-D3(BJ)": -17.6, "r²SCAN-D4": -31.8, "LC-ωPBE-D3(BJ)": -21.5, "ωB97M-V in C-PCM": -20.6}, "energy_without_thermal_terms_by_ωB97M-V_kJ_per_mol": -103.2, "centre": "Ge6", "centre's_charge": 1.85, "centre's_neighbours": [{"atoms": "Ge6–O5", "group": "O(Si), which leaves", "length_ang": 1.803, "bond_order": 0.64, "charge": -1.0, "hydrogen_bonds_accepted": 0}, {"atoms": "Ge6–F7", "group": "F", "length_ang": 1.798, "bond_order": 0.56, "charge": -0.6, "hydrogen_bonds_accepted": 0, "angle_from_the_leaving_atom": 171}, {"atoms": "Ge6–F8", "group": "F", "length_ang": 1.841, "bond_order": 0.49, "charge": -0.56, "hydrogen_bonds_accepted": 1, "angle_from_the_leaving_atom": 92}, {"atoms": "Ge6–F9", "group": "F", "length_ang": 1.79, "bond_order": 0.57, "charge": -0.6, "hydrogen_bonds_accepted": 0, "angle_from_the_leaving_atom": 95}, {"atoms": "Ge6–O11", "group": "OH₂", "length_ang": 1.995, "bond_order": 0.41, "charge": -0.67, "hydrogen_bonds_accepted": 0, "angle_from_the_leaving_atom": 91}, {"atoms": "Ge6–O12", "group": "OH₂", "length_ang": 2.015, "bond_order": 0.39, "charge": -0.67, "hydrogen_bonds_accepted": 0, "angle_from_the_leaving_atom": 88}]}], "net_reaction": {"about": "That bond's reaction with the neutral reagent, between separate molecules in the continuum with no explicit water, each at 1 mol/L but for water, which is pure. Against eight measured equilibria, ωB97M-V's net reactions are 28 kJ/mol (109%) too favourable for the four in which HF replaces a borate's OH, and 6 (47%) off on average for the rest.", "smiles": "Cl + O[Si](O)(O)[O][Ge]([F])([F])[F] >> O[Si](O)(O)O + [F][Ge]([F])([F])[Cl]", "free_energy_at_25_C_kJ_per_mol": {"ωB97M-V": -20.1, "PBE0-D3(BJ)": -23.8, "r²SCAN-D4": -20.8, "LC-ωPBE-D3(BJ)": -16.8, "CCSD(T)": -17.4, "ωB97M-V in C-PCM": -14.0}, "energy_without_thermal_terms_by_ωB97M-V_kJ_per_mol": -16.6}, "other_saddles_or_held_points": {"about": "These are the structures' own B3LYP-D4 energies, with no thermal terms, above the reactants' complex. None is on the paths above.", "list": [{"between": ["the products' complex", "intermediate 3"], "is_a_saddle": true, "energy_kJ_per_mol": -35.2, "changing_bonds_ang": ["O–Ge 2.74", "O–H 1.04", "O–H 1.51"]}, {"between": ["intermediate 5", "an adduct"], "is_a_saddle": true, "energy_kJ_per_mol": -25.7, "changing_bonds_ang": ["O–H 1.17", "O–H 1.26"]}, {"between": ["intermediate 6", "intermediate 5"], "is_a_saddle": true, "energy_kJ_per_mol": -15.9, "changing_bonds_ang": ["Ge–O 3.16", "O–H 1.34", "O–H 1.10"]}, {"between": ["intermediate 2", "an adduct"], "is_a_saddle": true, "energy_kJ_per_mol": -6.5, "changing_bonds_ang": ["Ge–Cl 3.04", "O–H 1.07", "O–H 1.43"]}]}, "starts_in_the_search": 9426, "series": ["MF₃–OSi(OH)₃, in which what changes is the element M", "GeF₃–OSi(OH)₃ with each etchant"], "structures_ang": {"the separate cluster": ["O -0.431 0.231 -1.640", "Si -0.932 0.560 -0.124", "O -2.371 -0.083 0.269", "O -1.135 2.136 0.207", "O 0.266 -0.069 0.822", "Ge 1.712 -0.985 0.685", "F 2.953 -0.177 -0.208", "F 1.483 -2.523 -0.072", "F 2.355 -1.295 2.256", "H -0.976 0.481 -2.401", "H -2.523 -1.032 0.142", "H -0.402 2.755 0.065"], "the reactants' complex": ["O -0.501 1.992 -0.360", "Si 1.050 1.597 -0.627", "O 1.974 1.551 0.702", "O 1.691 2.615 -1.722", "O 1.141 0.103 -1.347", "Ge 0.359 -0.864 -2.522", "F -1.358 -0.999 -2.268", "F 0.542 -0.297 -4.143", "F 0.971 -2.475 -2.481", "Cl 0.966 -0.009 3.152", "O 0.459 -2.304 1.115", "O -1.834 -1.556 0.483", "O -1.688 0.682 1.719", "H -0.994 1.584 0.393", "H 1.673 1.053 1.507", "H 1.715 3.565 -1.531", "H 0.723 -1.615 1.778", "H 1.100 -2.223 0.390", "H -0.930 0.523 2.339", "H -0.854 -1.916 0.690", "H -1.892 -1.385 -0.478", "H -1.888 -0.649 0.962", "H -2.423 1.026 2.252"], "held point 1": ["O 3.609 -0.351 -0.376", "Si 2.005 -0.389 -0.135", "O 1.321 1.075 0.131", "O 1.796 -1.335 1.159", "O 1.305 -1.026 -1.495", "Ge -0.227 -1.493 -2.114", "F -1.568 -0.954 -1.168", "F -0.369 -3.217 -2.178", "F -0.455 -0.960 -3.739", "Cl -0.175 2.324 -2.139", "O -2.362 2.022 0.038", "O -0.743 1.174 1.772", "O -0.800 -1.419 2.111", "H 3.977 0.117 -1.141", "H 0.895 1.550 -0.647", "H 0.891 -1.434 1.540", "H -1.412 -1.901 1.530", "H -1.742 2.182 -0.722", "H -2.728 2.893 0.262", "H 0.114 1.197 1.242", "H -0.900 0.193 1.959", "H -0.957 -1.766 3.005", "H -1.475 1.519 1.105"], "intermediate 1": ["O 0.028 -3.315 -0.392", "Si 0.083 -1.695 -0.588", "O -0.639 -1.451 -2.023", "O 1.639 -1.138 -0.550", "O -0.690 -0.838 0.555", "Ge -0.481 -0.421 2.266", "F 0.901 0.569 2.799", "F 0.514 -1.910 2.603", "F -1.361 1.187 1.930", "Cl -1.999 -0.973 3.722", "O 1.983 1.472 0.200", "O -0.346 2.330 -0.182", "O -1.310 1.204 -2.347", "H 0.462 -3.698 0.385", "H -0.892 -0.522 -2.233", "H 2.290 -1.516 -1.161", "H 0.649 1.993 -0.067", "H 1.959 0.533 -0.111", "H 2.015 1.398 1.170", "H -0.728 1.910 -1.022", "H -0.839 1.948 0.598", "H -2.275 1.312 -2.398", "H -0.965 1.619 -3.156"], "saddle 1": ["O -0.891 -1.944 -1.321", "Si -1.363 -0.419 -0.926", "O -2.540 -0.014 -1.982", "O -1.892 -0.325 0.629", "O -0.003 0.441 -1.006", "Ge 0.529 2.118 -0.616", "F 2.245 1.455 -0.459", "F -1.191 2.633 -0.346", "F 1.023 3.365 0.570", "Cl 0.840 3.103 -2.544", "O 2.176 -0.586 1.182", "O 1.382 -2.705 0.070", "O 0.194 0.915 1.811", "H -1.556 -2.631 -1.479", "H -3.014 0.822 -1.852", "H -2.733 -0.725 0.898", "H 1.834 -1.469 0.728", "H 1.378 -0.112 1.603", "H 2.423 0.050 0.460", "H 1.149 -3.384 0.723", "H 0.556 -2.532 -0.441", "H -0.682 0.486 1.686", "H 0.139 1.459 2.612"], "intermediate 2": ["O 1.142 1.959 0.255", "Si -0.202 1.362 1.001", "O -0.040 1.761 2.573", "O -1.592 1.974 0.359", "O -0.244 -0.204 0.691", "Ge -1.060 -1.478 -0.345", "F -0.278 -0.724 -1.858", "F 0.350 -2.623 -0.159", "F -1.909 -2.618 -1.468", "Cl -2.210 -2.323 1.420", "O 2.064 0.286 -1.543", "O 2.892 -1.690 -0.229", "O -2.600 -0.188 -0.774", "H 1.460 2.859 0.425", "H -0.781 1.613 3.181", "H -1.837 2.909 0.433", "H 1.846 1.021 -0.890", "H 2.500 -0.491 -0.985", "H 1.168 -0.085 -1.806", "H 2.017 -2.118 -0.088", "H 3.216 -1.459 0.657", "H -3.467 -0.474 -0.439", "H -2.433 0.727 -0.413"], "saddle 2": ["O -0.559 2.375 -1.616", "Si -1.114 0.914 -1.174", "O -2.007 0.292 -2.381", "O -2.050 0.909 0.169", "O 0.140 -0.094 -0.768", "Ge 1.976 0.272 -0.193", "F 2.257 -1.509 -0.316", "F 3.591 0.564 0.556", "F 1.482 2.007 0.120", "Cl 2.659 0.701 -2.284", "O -0.474 -2.366 -0.197", "O -1.108 -0.946 2.008", "O 1.356 -0.107 1.681", "H 0.206 2.697 -1.103", "H -1.663 0.300 -3.287", "H -2.916 1.345 0.169", "H -0.142 -1.207 -0.551", "H 0.407 -0.425 1.833", "H -0.777 -2.196 0.729", "H -1.646 -0.268 1.540", "H -1.471 -1.033 2.902", "H 1.498 0.643 2.284", "H 0.356 -2.870 -0.121"], "intermediate 3": ["O -0.861 2.355 -1.175", "Si -1.266 0.793 -1.027", "O -1.954 0.261 -2.395", "O -2.295 0.472 0.202", "O 0.086 -0.105 -0.649", "Ge 1.898 0.410 0.090", "F 2.440 -1.248 -0.397", "F 3.461 0.801 0.889", "F 1.081 1.908 0.717", "Cl 2.462 1.343 -1.865", "O -0.023 -2.608 -0.832", "O -1.066 -0.122 2.597", "O 1.314 -0.425 1.773", "H -0.203 2.689 -0.538", "H -1.534 0.441 -3.250", "H -3.183 0.862 0.217", "H 0.008 -1.148 -0.753", "H 0.338 -0.287 2.096", "H 0.920 -2.846 -0.855", "H -1.124 0.633 3.204", "H -1.611 0.125 1.815", "H 1.504 -1.378 1.809", "H -0.390 -2.926 -1.674"], "saddle 3": ["O -2.931 -1.093 1.717", "Si -1.700 -0.829 0.700", "O -2.218 0.195 -0.461", "O -1.086 -2.229 0.171", "O -0.461 0.018 1.444", "Ge 1.660 0.000 1.200", "F 1.569 -1.550 2.106", "F 1.619 0.968 2.722", "F 1.269 -0.891 -0.350", "Cl 3.864 -0.037 0.938", "O 1.074 -0.064 -3.016", "O -0.232 1.766 -1.565", "O 1.405 1.618 0.219", "H -2.847 -1.742 2.433", "H -2.978 -0.027 -1.021", "H -0.202 -2.188 -0.237", "H 0.163 1.154 -2.248", "H -0.708 0.758 2.028", "H 0.553 -0.684 -3.549", "H -1.038 1.297 -1.244", "H 1.258 -0.538 -2.182", "H 1.357 2.397 0.799", "H 0.610 1.702 -0.605"], "intermediate 4": ["O -1.779 -1.124 1.057", "Si -1.154 0.267 1.656", "O -0.119 0.066 2.881", "O -2.417 1.200 2.062", "O -0.263 0.889 0.395", "Ge 1.920 0.813 -0.163", "F 1.222 1.062 -1.831", "F 1.761 2.583 0.133", "F 2.184 0.573 1.641", "Cl 4.066 0.892 -0.737", "O -0.551 -1.936 -1.160", "O -1.047 -0.086 -2.836", "O 1.654 -1.002 -0.364", "H -2.462 -1.626 1.529", "H 0.832 0.175 2.661", "H -2.273 2.017 2.564", "H 1.983 -1.487 0.410", "H -0.829 -1.260 -1.890", "H -1.142 -1.765 -0.374", "H -0.990 -0.325 -3.774", "H -0.235 0.430 -2.641", "H 0.387 -1.602 -0.850", "H -0.747 1.246 -0.369"], "saddle 4": ["O -3.229 -1.222 1.536", "Si -1.859 -0.725 0.810", "O -2.334 0.339 -0.361", "O -1.057 -2.018 0.237", "O -0.810 0.102 1.750", "Ge 2.081 0.040 1.100", "F 1.684 -1.365 2.122", "F 2.275 1.022 2.614", "F 1.425 -0.965 -0.309", "Cl 4.186 -0.193 0.593", "O 0.717 -0.370 -2.911", "O -0.332 1.544 -1.603", "O 1.421 1.500 0.248", "H -3.200 -1.952 2.174", "H -3.093 0.124 -0.926", "H -0.128 -1.858 -0.027", "H 0.047 0.822 -2.238", "H -1.037 0.996 2.050", "H 1.420 -0.110 -3.527", "H -1.162 1.152 -1.193", "H 1.175 -0.731 -2.125", "H 1.453 2.280 0.828", "H 0.359 1.586 -0.842"], "the products' complex": ["O 2.859 0.148 -2.101", "Si 1.480 -0.242 -2.881", "O 1.917 -0.261 -4.448", "O 0.839 -1.673 -2.454", "O 0.294 0.875 -2.557", "Ge 0.066 -0.192 1.209", "F -0.156 -1.602 0.073", "F 0.059 1.350 2.147", "F 1.629 0.238 0.388", "Cl 1.004 -1.404 2.818", "O -2.346 0.193 4.236", "O -1.732 -0.607 1.892", "O -0.914 0.844 -0.205", "H 2.746 0.256 -1.138", "H 1.262 -0.485 -5.125", "H 0.455 -1.754 -1.555", "H 0.472 1.805 -2.772", "H -1.072 1.768 0.061", "H -1.822 0.968 4.501", "H -2.456 -0.345 1.295", "H -1.965 -0.264 2.836", "H -0.485 0.873 -1.117", "H -2.137 -0.488 4.896"], "held point 2": ["O 1.249 0.344 -1.669", "Si -0.373 0.379 -1.948", "O -0.979 -0.990 -2.542", "O -0.810 1.530 -3.006", "O -0.926 0.724 -0.437", "Ge -2.101 0.422 0.767", "F -3.467 1.469 0.606", "F -1.440 0.755 2.332", "F -2.735 -1.182 0.803", "Cl -0.145 -3.532 -1.160", "O 1.296 1.918 2.228", "O 2.009 -0.115 0.824", "O 0.356 -1.927 1.408", "H 1.867 0.171 -2.396", "H -0.724 -1.856 -2.108", "H -0.549 2.451 -2.852", "H 0.667 -2.545 2.088", "H 1.359 2.755 1.741", "H 0.347 1.797 2.402", "H 1.812 0.082 -0.139", "H 1.744 0.716 1.364", "H 1.354 -0.884 1.095", "H 0.188 -2.481 0.598"], "intermediate 5": ["O 0.067 -2.299 -0.058", "Si 0.074 -1.405 -1.450", "O -1.424 -1.003 -1.943", "O 0.778 -2.324 -2.591", "O 0.941 -0.096 -1.040", "Ge 1.017 1.652 -1.204", "F 2.256 2.447 -0.240", "F 2.077 1.679 -2.648", "F -0.254 2.497 -2.086", "Cl -2.870 0.546 0.395", "O 0.767 0.799 2.604", "O -0.135 1.956 0.377", "O -0.929 -1.074 2.032", "H -0.225 -3.224 -0.101", "H -1.988 -0.499 -1.309", "H 0.721 -2.072 -3.525", "H 0.633 1.269 3.445", "H 1.704 0.538 2.588", "H -0.498 -1.624 1.296", "H -1.059 1.575 0.322", "H 0.255 1.597 1.227", "H -1.668 -0.550 1.578", "H -0.239 -0.385 2.333"], "saddle 5": ["O -3.441 0.879 -0.024", "Si -2.003 0.111 -0.079", "O -1.491 -0.086 -1.638", "O -2.276 -1.287 0.697", "O -0.782 0.978 0.537", "Ge 0.295 1.315 1.883", "F 0.335 3.045 2.177", "F -0.907 0.917 3.149", "F 1.588 0.625 2.871", "Cl 0.462 -2.320 1.556", "O 1.705 1.483 0.497", "O 1.897 -2.074 -0.966", "O 1.181 0.213 -1.758", "H -3.563 1.689 -0.542", "H -2.024 -0.597 -2.265", "H -1.460 -1.764 0.997", "H 1.606 -2.771 -1.584", "H 1.517 1.029 -0.386", "H 2.605 1.242 0.781", "H 1.373 -2.195 -0.079", "H 1.631 -1.147 -1.365", "H 1.554 0.562 -2.584", "H 0.196 0.152 -1.875"], "intermediate 6": ["O 1.958 -0.169 1.884", "Si 1.927 -0.257 0.262", "O 3.055 -1.387 -0.083", "O 2.295 1.182 -0.475", "O 0.455 -0.599 -0.299", "Ge -0.868 -0.009 -1.372", "F -2.188 0.802 -2.285", "F -2.070 -1.200 -0.645", "F -0.485 -1.106 -2.734", "Cl -0.872 0.544 2.995", "O 0.322 1.388 -2.152", "O -1.342 1.320 0.067", "O -1.663 -1.992 1.723", "H 1.123 0.103 2.331", "H 3.296 -1.537 -1.010", "H 3.179 1.576 -0.423", "H -1.849 -1.732 0.758", "H 1.158 1.523 -1.610", "H -0.097 2.257 -2.286", "H -2.235 1.698 -0.012", "H -1.208 1.060 1.025", "H -1.401 -1.131 2.225", "H -2.489 -2.335 2.116"]}, "run_times": ["search by a learned potential (OrbMol-v2) plus a model of solvation, 3 runs (11 to 23 atoms): 94 to 1,282 s each on 16 vCPUs (AMD EPYC, Intel Xeon).", "convergence of saddles, with the descents to their ends, by B3LYP-D4 in C-PCM water, in PySCF, 11 runs (23 atoms): 301 to 1,046 s each on 8 vCPUs (AMD EPYC, Intel Xeon).", "relaxation of the lowest candidates by B3LYP-D4 in C-PCM water, in PySCF, 11 runs (12 to 23 atoms): 50 to 778 s each on 8 vCPUs (AMD EPYC, Intel Xeon).", "vibrations by B3LYP-D4 in C-PCM water, in PySCF, 17 runs (12 to 23 atoms): 109 to 1,895 s each on 16 vCPUs (AMD EPYC, Intel Xeon).", "def2-TZVPD single points in PySCF, in four functionals in SMD water, and in ωB97M-V also in C-PCM and a vacuum, 19 runs (23 atoms): 395 to 623 s each on 8 vCPUs (AMD EPYC, Intel Xeon).", "relaxation of the lowest candidates by B3LYP-D4 in C-PCM water, in PySCF, 4 runs (2 to 11 atoms): 16 to 324 s each on 4 vCPUs (AMD EPYC).", "vibrations by B3LYP-D4 in C-PCM water, in PySCF, 4 runs (2 to 11 atoms): 7 to 170 s each on 4 vCPUs (AMD EPYC).", "search by a learned potential (OrbMol-v2) plus a model of solvation, 3 runs (2 to 9 atoms): 9 to 208 s each on 4 vCPUs (AMD EPYC).", "def2-TZVPD single points in PySCF, in four functionals in SMD water, and in ωB97M-V also in C-PCM and a vacuum, 5 runs (2 to 12 atoms): 9 to 450 s each on 4 vCPUs (AMD EPYC, Intel Xeon)."]}